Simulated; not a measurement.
{"material": "amorphous Ti₅₃Zr₄₇", "nominal_atomic_percent": {"Ti": 53.0, "Zr": 47.0}, "how_its_cells_were_made": "The learned potential PET-MAD-S 1.6 cooled 6 melts of about 100 atoms (starting temperature 1600 to 1800 K) at 14 to 130 K/ps, with its pressure corrected to DFT's, to 45% of their starting temperature, and then to 300 K in a few ps. VASP, in r²SCAN at one k-point, without spin, then relaxed each glass's atoms and volume at 0 K. So fast a quench leaves more disorder than a real glass has, and the composition may really crystallise or unmix.", "cell": "Number 1 of 6. One cell's values scatter about the glass's.", "atoms_in_the_cell": {"Ti": 53, "Zr": 47}, "structure": {"method": "A learned potential's quench, relaxed in r²SCAN by VASP.", "cubic_cell_side_angstrom": 12.63, "positions_angstrom": {"Ti": [[12.09, 0.68, 12.21], [0.16, 5.94, 9.87], [0.55, 3.7, 4.69], [11.86, 2.24, 6.63], [1.92, 1.19, 11.16], [9.15, 3.12, 5.97], [6.21, 6.2, 8.81], [3.03, 4.56, 4.84], [9.28, 2.13, 8.6], [10.58, 10.96, 12.37], [3.5, 11.78, 5.22], [2.81, 11.42, 10.03], [2.51, 10.57, 7.4], [7.76, 2.71, 3.67], [11.26, 7.48, 8.4], [6.58, 2.63, 12.51], [1.06, 8.58, 9.61], [10.22, 4.71, 9.09], [6.94, 1.71, 6.88], [11.87, 3.08, 0.89], [5.78, 8.33, 1.07], [6.66, 1.91, 9.6], [0.1, 1.63, 3.02], [5.79, 7.77, 10.97], [1.05, 6.52, 12.32], [2.77, 11.8, 0.1], [1.75, 1.64, 1.05], [1.13, 3.94, 11.53], [4.89, 3.27, 7.78], [7.53, 4.14, 7.9], [5.33, 11.56, 3.06], [4.5, 1.02, 1.35], [5.57, 11.09, 0.37], [10.64, 10.71, 4.34], [8.82, 5.29, 4.28], [6.39, 5.65, 0.04], [0.74, 9.85, 0.34], [10.33, 0.1, 10.11], [8.81, 8.15, 3.8], [9.85, 2.5, 11.45], [4.74, 0.79, 11.22], [2.86, 2.34, 3.34], [3.72, 6.25, 0.47], [6.86, 6.27, 2.76], [2.36, 12.36, 2.91], [3.65, 3.38, 12.53], [10.53, 3.47, 3.6], [7.95, 4.34, 10.72], [6.1, 9.12, 3.76], [5.3, 4.17, 10.53], [7.0, 0.65, 2.0], [0.91, 6.37, 4.79], [7.13, 8.75, 8.68]], "Zr": [[6.35, 7.47, 5.83], [5.2, 1.48, 4.59], [8.8, 6.69, 7.07], [3.09, 6.04, 10.09], [7.72, 11.96, 8.45], [4.32, 6.66, 3.38], [8.34, 10.66, 2.14], [5.24, 3.81, 2.26], [0.02, 11.1, 10.36], [1.61, 4.63, 2.05], [1.14, 4.43, 7.49], [1.56, 7.54, 2.21], [3.36, 9.73, 2.11], [0.53, 12.52, 5.25], [8.78, 7.07, 10.28], [11.11, 7.99, 5.25], [12.28, 11.76, 2.05], [3.9, 5.88, 7.09], [8.68, 7.35, 0.94], [0.74, 9.68, 4.06], [8.7, 9.75, 6.24], [12.07, 2.48, 9.67], [6.08, 4.42, 5.3], [11.3, 6.05, 2.64], [0.98, 0.29, 8.19], [7.82, 0.1, 11.69], [7.56, 12.24, 4.78], [4.46, 0.28, 8.07], [8.76, 4.14, 1.27], [11.17, 5.16, 6.32], [9.89, 9.91, 9.22], [11.4, 8.24, 11.48], [2.6, 2.01, 6.2], [3.1, 8.83, 11.77], [1.43, 7.48, 7.31], [10.87, 5.31, 12.05], [12.38, 10.09, 7.1], [9.8, 0.98, 1.43], [5.64, 10.54, 6.55], [3.37, 8.79, 5.2], [5.53, 10.76, 10.16], [8.0, 9.71, 11.67], [10.38, 12.42, 7.18], [10.18, 0.88, 4.45], [2.8, 2.78, 9.42], [4.18, 8.55, 8.61], [11.03, 8.97, 1.96]]}}, "density": {"method": "The volume that VASP's r²SCAN gave after the learned potential's quench.", "known_error": "Against 31 measured amorphous metals it was 3% high on average, and its root-mean-square error in a change was 9%.", "g_per_cm3": 5.63}, "resistivity": {"method": "Calculated by the Kubo–Greenwood formula, in r²SCAN without spin, by our plane-wave PAW DFT code, at 500 eV on a shifted 3×3×3 mesh. The formula's delta function is broadened to a half-width of 0.1 eV at 1/e of its height. The conductivity is averaged over the axes. The structure is VASP's relaxed one, with no thermal motion, so the temperature enters only by the Fermi function. Spin–orbit coupling, localisation beyond the cell, and a real sample's impurities, voids and surfaces are left out.", "known_error": "It narrowly missed our bar on 93 measured amorphous metals with under 40% of Mn, Fe and Co. It was about 10% low on average, and the root-mean-square error of the logarithm was 26% (32% among films), against 53% for one constant. By a split made afterwards, the 71 that are based on transition metals give 21% against 28%, with 83% of clearly different pairs in the right order, where our bar is 85%. All ten that measure over 300 µΩ cm came out at 0.4 to 0.7 of that. Only one of the 93 held nitrogen, and none was a boride or phosphide of an early transition metal.", "at_300_k_microohm_cm": 177.0, "at_other_broadenings_microohm_cm": {"0.05 eV": 178.0, "0.2 eV": 170.0, "0.4 eV": 157.0}, "notes_on_the_results": {"cautions": ["Among the checked alloys that were calculated at 100 to 200 µΩ cm, one constant did as well as this method (22%), so a small difference from another such alloy may not be real."]}}, "density_of_states": {"method": "Our sums over the same levels, in r²SCAN without spin, by our plane-wave PAW DFT code, each broadened by exp(−x²/s²) with s = 0.15 eV, and counting both spins.", "known_error": "It wasn't checked against measurements. A measured Sommerfeld coefficient is larger than the bare one, by the electrons' coupling to vibrations and spins.", "at_the_fermi_level_per_ev_and_atom": 1.2}, "run_times": ["r²SCAN ground state and Kubo–Greenwood sums in our DFT code (100 atoms): 400 s on 16 vCPUs (AMD EPYC)."]}